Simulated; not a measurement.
{"formula": "K2Na3InCl6", "space_group": "C2/m", "property": "relaxed structure and formation energy", "method": {"name": "r²SCAN+rVV10", "program": "dft"}, "notes": ["A learned potential took the relaxation's first steps, and DFT finished it. No distortion of lower symmetry was looked for, except any that an order of spins or orbitals brings, so the crystal may be unstable against one.", "The hull is built from a list of measured and predicted phases of these elements, in the same method. Most of those were relaxed by a learned potential and then loosely by DFT, which in a few left the potential's cell as it was.", "A label such as Na1 counts that element's sites, in the structure's order.", "The formation energy is relative to bcc K, bcc Na, fcc In and Cl₂ molecules.", "Our list of phases has no other structure of this formula, so none was compared.", "The gap of a halide in r²SCAN+rVV10 is typically 25 to 35% too narrow, by our tests."], "values": {"formation_energy_eV_per_atom": -1.972, "energy_above_hull_meV_per_atom": 44, "cohesive_energy_eV_per_atom": 3.28, "band_gap_eV": 3.21, "gap_is_direct": false, "least_direct_gap_eV": 3.46, "density_g_per_cm3": 2.54, "volume_Å3_per_atom": 25.87, "magnetic_order": "none", "dimensions_of_bonding": 3, "is_polar": false, "nearest_neighbours_Å": {"Na–Cl": 2.8, "K–Cl": 3.08, "In–Cl": 3.11}, "neighbours": {"K": "6 Cl (4 at 3.08 and 2 at 3.09 Å) [KCl₆ octahedron, angles 83 to 98°]", "Na1 and Na2": "6 Cl at 2.80 to 2.86 Å [NaCl₆ octahedron, angles 85 to 95°]", "In": "6 Cl (2 at 3.11 and 4 at 3.13 Å) [InCl₆ octahedron, angles 82 to 98°]", "Cl1": "3 Na (2 at 2.85 and 1 at 2.86 Å) and 3 K (2 at 3.08 and 1 at 3.09 Å)", "Cl2": "3 Na (1 at 2.82 and 2 at 2.85 Å), 2 K at 3.08 Å and 1 In at 3.11 Å", "Cl3": "3 Na (2 at 2.80 and 1 at 2.81 Å), 1 K at 3.09 Å and 2 In at 3.13 Å"}, "lowest_mixture_of_other_formulas": [{"formula": "NaCl", "space_group": "Fm-3m", "share_of_atoms": 0.5, "formation_energy_eV_per_atom": -2.147, "structure_is_from": "the Materials Project"}, {"formula": "K3InCl6", "space_group": "P2_1/c", "share_of_atoms": 0.278, "formation_energy_eV_per_atom": -2.017, "structure_is_from": "the Materials Project"}, {"formula": "KCl", "space_group": "Fm-3m", "share_of_atoms": 0.167, "formation_energy_eV_per_atom": -2.288, "structure_is_from": "the Materials Project"}, {"formula": "In", "share_of_atoms": 0.056}], "energy_above_that_mixture_meV_per_atom": 44}, "structure": {"cell": {"a": 18.406, "b": 4.124, "c": 8.493, "beta": 105.6}, "sites": [["K", "4i", 0.3351, 0, 0.1723], ["Na", "2a", 0, 0, 0], ["Na", "4i", 0.3333, 0, 0.671], ["In", "2c", 0, 0, 0.5], ["Cl", "4i", 0.1613, 0, 0.0953], ["Cl", "4i", 0.1743, 0, 0.5637], ["Cl", "4i", 0.4918, 0, 0.7724]], "relaxed_in": "r²SCAN+rVV10", "before_relaxation": {"source": "a calculated one from the Alexandria database", "space_group": "C2/m", "cell": {"a": 18.751, "b": 4.241, "c": 8.632, "beta": 104.67}, "sites": [["K", "4i", 0.3343, 0, 0.1701], ["Na", "2a", 0, 0, 0], ["Na", "4i", 0.3337, 0, 0.6696], ["In", "2c", 0, 0, 0.5], ["Cl", "4i", 0.1612, 0, 0.096], ["Cl", "4i", 0.1739, 0, 0.566], ["Cl", "4i", 0.493, 0, 0.7709]]}}, "notes_on_the_results": {"notes": ["Through its 6 Cl, Na1 shares edges with 6 Na and 2 In, and corners with 4 In. Through its 6 Cl, Na2 shares edges with 6 Na and 2 In, and a corner with 1 In. Through its 6 Cl, In shares edges with 6 Na and 2 In, and corners with 6 Na. That count leaves out K.", "No moments survive from a start with parallel spins.", "The band gap is indirect, from a point near k = (1, 0.19, −0.5) to the zone-boundary point k = (0.5, 0.5, 0). The least direct gap lies at the zone-boundary point k = (0.5, 0.5, 0). Here k is in the reciprocal axes of the conventional cell."], "on_the_method": {"known_error": "On compounds with a large volume per atom in our tests, it missed measured formation enthalpies by 0.06 eV per atom and volumes by 1.7% on average. Its competing phases and elements may have used any of our builds. Put on one zero, their energies agreed within 0.13 meV per atom in nine of ten, but about one magnetic run in fifty ended in another state."}}, "run_times": {"relaxation_and_ground_state": ["The learned potential PET-MAD, first guess at the structure, which DFT may not use (12 atoms): 10 s on 4 vCPUs (AMD EPYC).", "r²SCAN+rVV10 single point (12 atoms, 36 k-points, spin-polarised): 21 s on 4 vCPUs (Intel Xeon).", "r²SCAN+rVV10 relaxation, 2 runs (12 atoms): 10 s (36 k-points, 6 steps) and 15 s (135 k-points, 2 steps) on 16 vCPUs (Intel Xeon).", "r²SCAN+rVV10 single point with band energies, 2 runs (12 atoms, 36 k-points): 7 s (bands at 44 k-points) and 11 s (bands at 87 k-points) on 16 vCPUs (Intel Xeon).", "r²SCAN+rVV10 single point with band energies (12 atoms, 36 k-points, bands at 15 k-points): 16 s on 4 vCPUs (Intel Xeon).", "Together these used 15 vCPU-minutes."]}}